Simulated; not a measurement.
{"formula": "Ca2Ni4InAs3", "space_group": "P-4m2", "property": "plasma frequency and Fermi velocity", "method": {"name": "r²SCAN", "program": "The DFT code and BoltzTraP2 26.3.1", "known_error": "In our tests on 28 metals, its plasma frequencies missed the measured ones by 13% in the median and were mostly too high, most of all in the magnets Fe and FeSn, at 1.7 and 2.6 times the measured."}, "notes": ["BoltzTraP2 interpolated the bands from 765 irreducible k-points. The sums over the Fermi surface are at 300 K, without spin–orbit coupling. The plasma frequency is Drude's, unscreened. All electrons are taken to have one mean free path λ, which isn't calculated. Correlations that make electrons heavier are left out."], "structure": {"cell": {"a": 4.1, "c": 9.999}, "sites": [["Ca", "2g", 0, 0.5, 0.2359], ["Ni", "1a", 0, 0, 0], ["Ni", "1b", 0.5, 0.5, 0], ["Ni", "2g", 0, 0.5, 0.6439], ["In", "1c", 0.5, 0.5, 0.5], ["As", "1d", 0, 0, 0.5], ["As", "2g", 0, 0.5, 0.8753]], "relaxed_in": "r²SCAN", "starting_structure": "a calculated one from the Alexandria database"}, "values": {"plasma_frequency_eV": 4.37, "rms_fermi_velocity_1e5_m_per_s": 4.5, "resistivity_times_mean_free_path_1e-16_ohm_m2": 11.9, "lowest_plasma_frequency_eV": 4.05, "highest_plasma_frequency_eV": 4.53, "resistivity_times_mean_free_path_along_best_axis_1e-16_ohm_m2": 10.9, "resistivity_times_mean_free_path_along_worst_axis_1e-16_ohm_m2": 14.5}, "ground_state": {"method": "r²SCAN", "program": "dft", "energy_above_hull_meV_per_atom": 71, "magnetic_order": "none"}, "notes_on_the_results": {"notes": ["The plasma frequency is 4.53 eV in the ab plane and 4.05 along c, with a root mean square of 4.37. On their own k-mesh, these sums have 0.61 states per eV and atom at the Fermi level.", "The resistivity times λ is 10.9 × 10⁻¹⁶ Ω m² in the ab plane and 14.5 along c, with a harmonic mean of 11.9."]}, "run_times": {"this_property": ["r²SCAN single point with band energies (10 atoms, 256 k-points, bands at 56 k-points): 37 s on 4 vCPUs (Intel Xeon).", "r²SCAN single point with band energies, 6 runs (10 atoms, 256 k-points): from 16 s (bands at 312 k-points) to 43 s (bands at 320 k-points) on 16 vCPUs, summing to 2.6 min.", "BoltzTraP2, band interpolation and Boltzmann transport, 4 runs (10 atoms, 7 bands): from 4 s (56 irreducible k-points) to 7 s (765 irreducible k-points) on 4 vCPUs (Intel Xeon), summing to 20 s.", "Together these used 46 vCPU-minutes."]}}